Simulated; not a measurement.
{"formula": "Pd4BBi", "space_group": "C2/c", "property": "relaxed structure and formation energy", "method": {"name": "r²SCAN", "program": "dft", "known_error": "On alloys and other crystals with few anions or none in our tests, it missed measured formation enthalpies by 0.05 eV per atom and volumes by 1.5% on average. Its competing phases and elements may have used any of our builds. Put on one zero, their energies agreed within 0.13 meV per atom in nine of ten, but about one magnetic run in fifty ended in another state."}, "notes": ["A learned potential took the relaxation's first steps, and DFT finished it. No distortion of lower symmetry was looked for, except any that an order of spins or orbitals brings, so the crystal may be unstable against one.", "The values with spin–orbit coupling rest on a further run, with no atom moved. All the others leave it out. In our tests on four compounds of Pb, formation energies lay 0.12 eV per atom below measured enthalpies on average without the coupling, and 0.03 below with it.", "The hull is built from a list of measured and predicted phases of these elements, in the same method. Most of those were relaxed by a learned potential and then loosely by DFT, which in a few left the potential's cell as it was.", "In our tests the cohesive energies of 22 transition metals missed by 0.4 eV per atom on average, and a compound carries its elements' errors in proportion.", "Without spin–orbit coupling, which lowers free atoms of Tl, Pb, Bi and Po, the cohesive energy is too high.", "The states at the Fermi level are averaged over about 0.1 eV.", "A label such as Pd1 counts that element's sites, in the structure's order.", "Our list of phases has no other structure of this formula, so none was compared."], "values": {"formation_energy_eV_per_atom": -0.25, "energy_above_hull_meV_per_atom": 27, "cohesive_energy_eV_per_atom": 4.4, "band_gap_eV": 0.0, "states_at_fermi_level_per_eV_per_atom": 0.3, "unenhanced_sommerfeld_coefficient_mJ_per_K2_per_mol_of_atoms": 0.71, "density_g_per_cm3": 11.35, "volume_Å3_per_atom": 15.73, "magnetic_order": "none", "formation_energy_with_spin_orbit_eV_per_atom": -0.218, "band_gap_with_spin_orbit_eV": 0.0, "states_at_fermi_level_with_spin_orbit_per_eV_per_atom": 0.32, "dimensions_of_bonding": 3, "is_polar": false, "nearest_neighbours_Å": {"Pd–B": 2.07, "Pd–Bi": 2.81}, "neighbours": {"Pd1": "1 B at 2.07 Å, 3 Bi (1 at 2.81, 1 at 2.84 and 1 at 3.06 Å) and 9 Pd at 2.94 to 3.12 Å", "Pd2": "2 B at 2.13 Å (132° apart), 10 Pd at 2.90 to 3.10 Å and 2 Bi at 3.03 and 3.12 Å", "B": "6 Pd (2 at 2.07 and 4 at 2.13 Å) [BPd₆ octahedron, angles 87 to 93°]", "Bi": "10 Pd at 2.81 to 3.12 Å and 2 Bi at 3.23 Å [anticuboctahedron]"}, "lowest_mixture_of_other_formulas": [{"formula": "Pd3B", "space_group": "Pnma", "share_of_atoms": 0.667, "formation_energy_eV_per_atom": -0.266, "structure_is_from": "the Materials Project"}, {"formula": "PdBi", "space_group": "P6_3/mmc", "share_of_atoms": 0.333, "formation_energy_eV_per_atom": -0.298, "structure_is_from": "the Materials Project"}], "energy_above_that_mixture_meV_per_atom": 27}, "structure": {"cell": {"a": 13.18, "b": 5.069, "c": 5.897, "beta": 106.55}, "sites": [["Pd", "8f", 0.0989, 0.1016, 0.9457], ["Pd", "8f", 0.2031, 0.4052, 0.65], ["B", "4c", 0.25, 0.25, 0], ["Bi", "4e", 0, 0.3693, 0.25]], "relaxed_in": "r²SCAN", "before_relaxation": {"source": "a calculated one from the Alexandria database", "space_group": "C2/c", "cell": {"a": 13.248, "b": 5.106, "c": 5.969, "beta": 106.64}, "sites": [["Pd", "8f", 0.0986, 0.1007, 0.9465], ["Pd", "8f", 0.2038, 0.4044, 0.6506], ["B", "4c", 0.25, 0.25, 0], ["Bi", "4e", 0, 0.3747, 0.25]]}}, "notes_on_the_results": {"notes": ["The formation energy is relative to fcc Pd (ferromagnetic in r²SCAN, unlike the real metal; the moments lower that metal by about 10 meV per Pd atom), α-rhombohedral B and rhombohedral Bi.", "No lower state came from starting with parallel spins."]}, "run_times": {"relaxation_and_ground_state": ["The learned potential PET-MAD, first guess at the structure, which DFT may not use (12 atoms): 13 s on 4 vCPUs (AMD EPYC).", "r²SCAN single point, 2 runs (12 atoms): 16 s (48 k-points, spin-polarised) and 17 s (200 k-points, light settings) on 4 vCPUs (AMD EPYC).", "r²SCAN single point, 3 runs (12 atoms): from 10 s (200 k-points, spin-polarised, light settings) to 13 s (480 k-points) on 16 vCPUs (AMD EPYC), summing to 34 s.", "r²SCAN relaxation (12 atoms, 243 k-points, 6 steps): 19 s on 16 vCPUs (AMD EPYC).", "r²SCAN single point with band energies (12 atoms, 240 k-points, bands at 339 k-points): 25 s on 16 vCPUs (AMD EPYC).", "r²SCAN single point with density of states (12 atoms, 100 k-points, 800-point k-mesh for the density of states): 14 s on 16 vCPUs (AMD EPYC).", "r²SCAN+SOC single point with density of states (12 atoms, 100 k-points, 800-point k-mesh for the density of states): 42 s on 16 vCPUs (AMD EPYC).", "Together these used 39 vCPU-minutes."]}}